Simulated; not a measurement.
{"formula": "CoCrS3", "space_group": "P2_1/m", "property": "magnetic ordering temperature, exchange couplings and magnons", "method": {"name": "r²SCAN fit to collinear orders' energies, with a classical Monte Carlo", "program": "The DFT code and UppASD 6.0.2", "known_error": "On insulators in our tests, it came within a quarter of the measured ordering temperature for 8 of 17, and was mostly too high."}, "notes": ["These values belong to the calculated collinear order, which may well not be the real one, and another order would have others.", "The couplings are from the energies of collinear orders, with the relaxed crystal held. 16 runs were made, in cells of up to 20 atoms. The k-meshes have 60 to 120 points.", "The Curie–Weiss temperature is much rougher than an ordering temperature, and can have the wrong sign where couplings compete.", "A coupling's neighbours are the number of such pairs that an atom of its first site has, on average.", "With the same couplings, quantum spins S would have mean-field and Curie–Weiss temperatures (S + 1)/S times as large as these classical ones.", "For Cr, Mn, Fe and Ni, r²SCAN's couplings are about 1.2 to 2.2 times too strong (judging by Alaei et al., arXiv:2504.15764). Classical spins order too low, which partly hides that in the temperature.", "The remaining notes are on the crystal's structure and ground state.", "r²SCAN can choose the wrong magnetic order, or give one to a crystal that really has none."], "caution": "Some of these results are doubtful; see the notes after them.", "values": {"curie_temperature_K": null, "mean_field_temperature_K": null, "curie_weiss_temperature_K": 190, "model_keeps_the_order": null, "magnon_bandwidth_meV": null, "mean_spins_with_what_they_induce_μB": {"Cr": 3.0}, "chief_couplings": [{"pair": "Cr–Cr", "distance_Å": 3.34, "neighbours": 2, "J_meV": 19.1}, {"pair": "Cr–Cr", "distance_Å": 3.37, "neighbours": 2, "J_meV": 4.3}, {"pair": "Cr–Cr", "distance_Å": 5.88, "neighbours": 2, "J_meV": 1.2}, {"pair": "Cr–Cr", "distance_Å": 6.46, "neighbours": 2, "J_meV": 0.6}, {"pair": "Cr–Cr", "distance_Å": 6.54, "neighbours": 2, "J_meV": -0.7}]}, "structure": {"cell": {"a": 5.876, "b": 3.365, "c": 8.476, "beta": 103.63}, "sites": [["Co", "2e", 0.2352, 0.25, 0.4884], ["Cr", "2e", 0.3565, 0.25, 0.8368], ["S", "2e", 0.5393, 0.25, 0.3567], ["S", "2e", 0.7367, 0.25, 0.0016], ["S", "2e", 0.9747, 0.25, 0.6422]], "relaxed_in": "r²SCAN", "starting_structure": "a calculated one from the Alexandria database"}, "ground_state": {"method": "r²SCAN", "program": "dft", "energy_above_hull_meV_per_atom": 66, "magnetic_order": "ferromagnetic", "kind_of_order_is_decided_in_this_method": false}, "notes_on_the_results": {"notes": ["They are fitted to E = −Σ J e·e over pairs of unit vectors, so a positive J favours parallel spins. There are 7 couplings, out to 6.8 Å, which take in those of longer bonds. Of the couplings, 2 are too small to tell from none, and taken as none. The fit has no separate term for 2 bonds within that reach, the shortest at 5.81 Å, so their couplings are either missing or taken in by others. The model lacks a coupling between spins two steps apart along a row of neighbours, at 6.7 Å, which no order in a merely doubled cell can show. The fit misses the energies by 0.50 meV per spin, where those energies span 42 meV per spin. So large a misfit could hide weak couplings that matter, so the results are rough.", "All of one atom's couplings add up to: Cr +49.0 meV.", "Cooled in UppASD, the model ends in a spiral with a period of about 25 Å, 0.26 meV per spin below this order. That gain is 1.1% of the cooled state's energy. In that state the Cr–Cr pairs at 6.46 Å that are parallel in this order have a mean cosine of +0.05, and the Cr–Cr pairs at 6.54 Å that are parallel in this order have a mean cosine of −0.50. The gain is under twice what the fit misses its own energies by, so it doesn't show which state is really lower.", "In a classical Monte Carlo (UppASD) the cooled state orders at 59 K, against 192 K in mean field. Since that state isn't the collinear order that was calculated, neither of its temperatures is given as a value.", "The remaining notes are on the crystal's structure and ground state.", "The magnetic order is undecided, since the lowest states are too close to rank with confidence.", "The gap depends on the order: in r²SCAN and on the same k-points, another state, with opposed spins and no net moment, has a gap that is 0.27 eV wider.", "Calculated moments can open a gap as narrow as this crystal's in one that is really a metal, as r²SCAN's do in TaSe₂, though a real gap may also be wider."]}, "run_times": {"this_property": ["r²SCAN single point, 2 runs (10 atoms, 120 k-points, spin-polarised): 18 to 24 s each on 4 vCPUs (AMD EPYC).", "r²SCAN single point, 14 runs (20 atoms, spin-polarised): from 9 s (72 k-points) to 21 s (60 k-points) on 16 vCPUs (AMD EPYC), summing to 3.1 min.", "UppASD, classical Heisenberg Monte Carlo temperature scan with the model's ground state (2 spins and 10 couplings per cell, supercells of some thousands of spins): 20 s on 16 vCPUs (Intel Xeon).", "Together these used 57 vCPU-minutes."]}}